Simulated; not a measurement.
{"subject": "Segregation of N as an interstitial to the coincidence interface of IrAl(110) with O-terminated α-quartz SiO2(0001)", "series": ["Guests as interstitials at the coincidence interface of IrAl(110) with O-terminated α-quartz SiO2(0001), in which the guest changes", "N as an interstitial at the interfaces of IrAl (CsCl type), in which the other material or the faces that meet changes"], "method": "Plane-wave PAW r²SCAN, at a cutoff of 570 eV, with no spin–orbit coupling, zero-point energy or entropy. The periodic cell has 228 sites and one guest for every 1.27 nm² of the interface, 8.5 Å from its images. Its size is fixed, and its second interface, whose atoms are held, is 12.9 Å away across the IrAl. The learned potential PET-MAD proposed forms at the interface from 66 starts. r²SCAN relaxed 6 of those forms, mostly the likeliest to be lowest. The perfect crystal, in a cell of 128 sites, was searched likewise. The potential also started the guest on the host's sites, with that atom pushed into a hole or onto the face, and in further holes. Forms that DFT found lower from those are included. Throughout, the perfect crystal included, the guest is an added atom. It may prefer another sort of site, which isn't compared here. A guest beside a vacancy wasn't tried, and a large one may lie lower there. Nor was it tried on the sites of the SiO2 or inside that, where it may lie lower. Relaxations ran to 0.015 eV/Å, looser than the program's default, on 3 k-points with a Gaussian smearing of 0.25 eV. Each energy is a single point on 19 k-points, at a smearing of 0.15 eV, with a search for lower electronic states, extrapolated to no smearing. In those the program solves a few k-points and interpolates to the rest, which isn't its default, and the search's trials take a coarser mesh. The other cells' meshes are about as dense. The other methods are such single points on r²SCAN's lowest structures, scaled to their own volume of IrAl: PBEsol (510 eV, lengths × 0.9984) and RPBE (510 eV, lengths × 1.0128). Neighbours are an element's atoms up to 1.25 times as far as its nearest. A segregation energy is a form's energy less that of the guest's lowest form in the perfect crystal, so a negative one means that the interface binds it. The perfect crystal's lowest form was also relaxed in r²SCAN in a cell of 432 sites. That changes its lowest energy by -0.23 eV in r²SCAN, and the segregation energies count from there. PBEsol and RPBE take r²SCAN's change. Whether the guest would dissolve or precipitate isn't tested.", "known_errors": "In our tests on 6 cases at interfaces, twice the area moved the lowest segregation energy by 0.04 eV on average (8% of the mean size, and at most 0.11 eV), and the change in the work of separation by 0.07 eV on average (8% of the mean size, and at most 0.18 eV). Harder searches on other potentials found a form over 0.05 eV lower, in the bulk or at the interface, in none of 20 random cases, and on the faces in 4 of 20. None of those tests had a compound wire or SiO2. An added guest in a conducting compound has many forms. Perfect IrAl is barely stable against vacancies, and in r²SCAN slightly unstable. ", "lab_check": "Too few measurements could be compared to pass or fail our segregation energies at interfaces. Against the only one, a loosely measured enthalpy at Al's interface with Al₂O₃, r²SCAN bound the guest too weakly, by 57% of the measured size.", "clean_interface": {"method": "r²SCAN", "surface_cells_of_wire_and_partner": [10, 6], "angle_between_their_shortest_lattice_vectors_deg": 0.0, "wire_strain_percent": 0, "partner_principal_strains_percent": [1.4, -0.6], "wire_thickness_A": 12.9, "partner_thickness_A": 11.5, "wire_atoms_in_a_full_layer": 20, "wire_atoms_added_at_the_interface": 6, "wires_outer_layers": [{"atoms": 6, "spacing_from_the_partners_first_layer_A": 0.51}, {"atoms": 20, "spacing_from_the_partners_first_layer_A": 2.4}], "pairs_across_the_interface": {"Al-O": {"shortest_A": 1.7, "within_2.24_A": {"pairs_per_nm2": 14.2, "mean_A": 1.84}}, "Al-Si": {"shortest_A": 3.0}, "Ir-O": {"shortest_A": 3.05}, "Ir-Si": {"shortest_A": 4.02}}, "work_of_separation_J_m2": 6.38, "parted_face": "The faces keep the interface's own arrangement or number of atoms, so they aren't both perfect.", "work_of_adhesion_against_a_perfect_face_J_m2": 5.23, "work_of_parting_one_layer_within_the_wire_J_m2": 3.75, "bonds_that_the_partners_bare_face_formed_A": {"O-O": [1.61, 1.61, 1.61, 1.61, 1.62, 1.62]}, "partner": "Every layer of it has distorted, by 0.19 to 1.0 Å.", "found_by": "learned potentials' searches over translations and the number of the wire's formula units, with the lowest forms relaxed in r²SCAN. The orientation and termination were chosen, and the interface was kept sharp.", "antisites": "The clean interface already has Ir on sites of the crystal's Al (1.3 to 1.4 Å from the plane). Sites here are named by their atoms in the clean cell. So a guest or vacancy in such an atom's place is really on the other sublattice, and its binding includes that antisite's removal, while the other element in its place restores the crystal's order."}, "doubts": ["Some of these results are doubtful; see the notes after them."], "in_the_perfect_crystal": [{"form": "interstitial", "r²SCAN": {"nearest_site_of_the_clean_cell_A": 1.62, "guest_to_neighbours_A": {"Al": [1.83, 1.83], "Ir": [1.96, 1.96]}, "guest_Voronoi_volume_A3": 8.7, "largest_move_of_the_host_A": 0.35, "guest_Bader_charge_e": -1.81}}], "at_the_interface": [{"form": "interstitial, on the plane", "such_places_per_nm2": 0.79, "r²SCAN": {"nearest_site_of_the_clean_cell_A": 1.9, "guest_to_neighbours_A": {"Al": [1.89, 1.91], "Ir": [2.03, 2.08]}, "guest_Voronoi_volume_A3": 13.3, "largest_move_of_the_host_A": 0.25, "guest_Bader_charge_e": -1.61, "segregation_energy_eV": -3.55}}, {"form": "interstitial, 0.3 Å from the plane", "such_places_per_nm2": 0.79, "r²SCAN": {"nearest_site_of_the_clean_cell_A": 1.81, "guest_to_neighbours_A": {"Ir": [1.84, 2.02, 2.03]}, "guest_Voronoi_volume_A3": 15.5, "largest_move_of_the_host_A": 0.22, "guest_Bader_charge_e": -0.76, "segregation_energy_eV": -3.51}}, {"form": "interstitial, 1.1 Å from the plane", "such_places_per_nm2": 0.79, "r²SCAN": {"nearest_site_of_the_clean_cell_A": 1.74, "guest_to_neighbours_A": {"Al": [1.92, 1.92], "Ir": [2.06, 2.07]}, "guest_Voronoi_volume_A3": 11.3, "largest_move_of_the_host_A": 0.2, "guest_Bader_charge_e": -1.64, "segregation_energy_eV": -3.29}}, {"form": "interstitial, 0.4 Å from the plane", "such_places_per_nm2": 0.79, "r²SCAN": {"nearest_site_of_the_clean_cell_A": 1.33, "guest_to_neighbours_A": {"Al": [1.81, 1.83], "Ir": [2.03, 2.25]}, "guest_Voronoi_volume_A3": 14.1, "largest_move_of_the_host_A": 0.62, "guest_Bader_charge_e": -1.68, "segregation_energy_eV": -3.0}}, {"form": "interstitial, 0.2 Å from the plane", "such_places_per_nm2": 0.79, "r²SCAN": {"nearest_site_of_the_clean_cell_A": 1.83, "guest_to_neighbours_A": {"Ir": [1.93, 2.12, 2.14], "Al": [2.01]}, "guest_Voronoi_volume_A3": 14.2, "largest_move_of_the_host_A": 0.21, "guest_Bader_charge_e": -1.11, "segregation_energy_eV": -2.97}}, {"form": "interstitial, 0.3 Å from the plane", "such_places_per_nm2": 0.79, "r²SCAN": {"nearest_site_of_the_clean_cell_A": 1.71, "guest_to_neighbours_A": {"Al": [1.83, 1.83], "Ir": [2.13, 2.22]}, "guest_Voronoi_volume_A3": 13.1, "largest_move_of_the_host_A": 1.32, "guest_Bader_charge_e": -1.73, "segregation_energy_eV": -2.82}}], "lowest_form": {"segregation_energy_eV": {"r²SCAN": -3.55, "PBEsol": -3.2, "RPBE": -3.04}, "agreement": "The methods agree on the sign. In r²SCAN, PBEsol and RPBE the interface binds the guest. They span 0.51 eV, or 14% of the largest."}, "cohesion": {"method": "The cell is parted between its two materials by 13 Å of vacuum, with a dipole correction, and relaxed. The change in the work of separation is the guest's energy on the faces less that in its lowest form at the interface (Rice and Wang's measure), so a positive one strengthens it and a negative one embrittles it. This is ideal brittle parting, with no plasticity, and it matters only as far as the guest gathers there. r²SCAN relaxed 5 of the potential's forms on the faces. The two materials stay joined at the cell's second interface.", "lab_check": "This sort missed its lab check, of the sign of a guest's effect on adhesion. With the guest in the lowest form that counted on either face, r²SCAN (in some cases r²SCAN+rVV10) had the right sign in 12 of 13 cases where it lowers a measured adhesion, and in 6 of 11 where it raises one (3 of 11 before we found values on oxides' faces unsound, and stopped counting them). With the guest kept on the wire's face those were 9 of 13 and 9 of 11. Most of the measurements are loose, and a bare face can be far more reactive than a real one.", "doubts": ["The bare oxygen-rich face is far more reactive than a real one, and the lowest way of pairing its oxygens wasn't searched for.", "Some of these results are doubtful; see the notes after them."], "with_the_guest_on_the_face_of_the_wire": {"form": "added, 0.9 Å beyond the outermost plane of the face of IrAl", "r²SCAN": {"guest_to_neighbours_A": {"Al": [1.87, 1.87, 1.88]}, "largest_move_of_the_host_A": 0.28, "guest_Bader_charge_e": -2.33, "change_in_work_function_eV": 0.1, "segregation_energy_eV": -4.37}, "change_in_work_of_separation_eV_per_guest": {"r²SCAN": -0.82, "PBEsol": -0.72, "RPBE": -0.92}, "at_this_coverage": {"r²SCAN": {"J_m2": -0.1, "percent_of_the_clean_work": -1.6}}, "agreement": "The methods agree on the sign. In r²SCAN, PBEsol and RPBE it lowers the work of this parting, which may not be the easiest. They span 0.20 eV, or 22% of the largest."}, "with_the_guest_on_the_face_of_the_other_material": "No value is given. That parting may be the easier one.", "notes_on_the_results": {"doubts": ["The clean IrAl parts more easily within itself, so this isn't where the joint would break, and its own atoms may also gain by staying on the other face.", "So its faces are metastable, and the value of a guest that disturbs them is unsure by up to about 1.8 eV."]}}, "structure": {"about": "The lowest form at the interface, relaxed in r²SCAN, in Å, from the guest outwards. The interface is normal to z.", "cell": [[0.0, 8.467, 0.0], [-14.968, 0.0, 0.0], [-0.551, -0.964, 24.381]], "atoms": "N 0.00 0.00 0.00; Al 1.52 -0.96 0.56; Al -1.50 1.05 -0.54; Ir 1.20 1.03 -1.28; Ir -0.29 -1.26 -1.62; O -1.76 1.86 1.12; O 2.40 -0.38 1.92; O 1.32 -2.76 0.87; O -2.57 -0.52 1.81; Si -1.94 0.83 2.42; Al -2.73 -1.86 0.69; Ir 2.70 -1.20 -1.67; O -0.63 0.40 3.31; Ir -0.30 3.15 -1.61; O -0.02 -2.11 2.95; Al 1.21 -3.31 -0.94; Ir -0.25 0.99 -3.61; Ir -3.32 -0.91 -1.55; Al 1.19 -1.16 -3.63; Ir -1.96 -3.28 -1.25; Si 3.36 0.83 2.27; Al -1.63 3.74 0.81; Si 0.72 -3.39 2.29; Al -1.81 -1.11 -3.59; Si -0.13 -0.96 4.06; Al 4.03 0.85 -0.97; O -0.30 3.92 1.91; O 2.55 2.09 2.87; O 4.09 1.38 0.88; Ir 2.70 3.15 -1.57; Ir -3.33 2.88 -1.48; Ir 2.70 0.98 -3.65; O -2.77 -3.36 1.72; O -2.84 1.76 3.38; Ir -0.34 -3.24 -3.66; Al 1.20 3.13 -3.63; O 1.31 -0.71 4.75; Ir -3.30 0.99 -3.64; Al -1.81 3.09 -3.59; Al -5.02 0.86 -0.80; Al 4.42 3.11 0.45; O 1.88 -3.91 3.30; Al 4.22 -3.20 -1.50; O -1.16 -1.47 5.21; O 4.53 0.41 3.31; Ir 2.72 -3.26 -3.69; O -5.36 1.42 0.98; Si 2.39 3.20 4.03; Al 4.21 -1.13 -3.68; Ir -4.60 -3.25 -1.21; Ir -0.30 -1.13 -5.76; Al 1.20 0.98 -5.70; Ir -3.31 -3.23 -3.70; O 1.33 2.69 5.15; Ir 5.68 -1.09 -1.60; Al -1.80 0.98 -5.67; O -1.25 3.11 5.02; Si -2.76 2.86 4.55; Al -5.10 3.22 0.48; Si -4.03 -3.59 2.76; O -4.77 -2.19 3.06; Al -4.79 -1.12 -3.62; O -3.64 -0.76 4.95; O 5.29 -2.02 2.75; Al 4.17 3.09 -3.63; Si 2.45 -1.30 5.74; O 3.83 -1.55 4.92; O -5.44 0.33 3.43; Si 4.99 -0.99 3.96; Ir 2.69 -1.14 -5.78; Ir -0.30 3.08 -5.75; Ir -6.29 -1.19 -1.57; Si -5.01 -1.03 4.16; O 4.95 4.01 1.79; Si -2.54 -1.27 6.01; Ir 5.66 3.10 -1.64; Si -0.01 2.86 6.02; O -5.03 3.87 2.06; Al 1.18 -3.26 -5.71; Al -4.76 3.09 -3.60; Ir -3.29 -1.14 -5.76; O -3.35 -4.17 4.09; Si -6.35 0.92 2.23; Al -1.78 -3.26 -5.71; Ir 5.67 0.99 -3.70; O 3.82 3.43 4.75; O -0.34 1.52 6.88; Ir 2.69 3.09 -5.78; Al 4.18 0.98 -5.75; Ir -6.28 3.07 -1.64; O 2.01 -2.71 6.39; Si 6.03 -3.35 2.20; O -3.73 2.38 5.74; Al 7.17 -1.16 0.40; Ir -3.29 3.10 -5.76; Ir -6.30 0.97 -3.66; Al 7.13 1.03 -1.52; O 2.65 -0.23 6.93; Al -4.77 0.98 -5.70; Ir 5.70 -3.24 -3.69; O -2.38 -0.14 7.14; O 6.93 -2.89 0.88; O -7.38 -0.18 1.73; Al 4.19 -3.26 -5.73; O -3.05 -2.63 6.74; Ir -0.30 0.99 -7.83; O 4.57 1.41 6.34; Ir -6.25 -3.25 -3.66; O 6.34 -0.75 4.82; O -7.19 2.17 2.78; Al 7.23 -3.42 -0.98; Al 1.19 -1.14 -7.89; Si -1.43 0.91 7.90; Si 4.97 2.86 5.73; Al 7.20 -1.15 -3.60; Al -1.78 -1.13 -7.86; Al -4.80 -3.25 -5.72; O -6.13 -1.48 5.23; Ir 5.69 -1.15 -5.78; O 0.10 -4.36 7.04; Ir 2.70 0.96 -7.86; Si 1.15 -3.28 7.64; Si 3.65 0.87 7.55; Ir -0.29 -3.26 -7.83; O -6.07 3.43 4.85; O 6.37 2.67 4.96; Ir -3.28 0.98 -7.81; Si -5.21 2.91 6.11; Al 1.20 3.10 -7.88; O 0.35 -2.07 8.32; Ir -6.29 -1.13 -5.76; Al 7.19 3.11 -3.67; Al -1.80 3.10 -7.88; Ir 5.68 3.10 -5.78; O 7.06 -3.85 3.34; O 2.85 2.10 8.18; Ir 2.69 -3.25 -7.86; Al 4.20 -1.14 -7.90; Si -7.43 3.22 3.99; Ir -6.28 3.08 -5.76; O -2.40 2.04 8.52; Ir -3.30 -3.25 -7.82; O -0.70 0.17 9.12; O -5.96 1.65 6.74; Al 7.18 0.98 -5.72; Al -4.79 -1.13 -7.87; Si -4.04 -3.28 7.82; Al 4.17 3.09 -7.90; O 5.13 3.88 6.97; Si -0.28 -1.31 9.59; Si -7.59 -1.33 5.90; Al -4.79 3.10 -7.86; Ir 5.68 0.98 -7.86; Al 7.21 -3.26 -5.72; O -5.05 -4.35 7.17; O 4.52 0.20 8.73; O 2.08 -3.99 8.75; O 6.93 -2.79 6.42; O 5.06 -2.28 8.22; Ir -0.29 -1.15 -9.95; Al 1.18 0.99 -9.92; Si 2.24 2.99 9.37; Ir -6.29 0.97 -7.83; O -5.00 -2.17 8.51; O 0.86 2.37 9.85; Al -1.78 0.97 -9.98; Ir 5.69 -3.27 -7.85; Si 6.01 -3.40 7.60; O -3.15 -3.98 8.98; Ir 2.69 -1.15 -9.98; Si -6.76 0.87 7.88; Ir -0.31 3.13 -9.93; O -7.54 -0.36 7.20; Ir -3.28 -1.12 -9.90; Si -2.69 3.12 9.66; O -1.51 -2.15 10.18; Ir -6.29 -3.25 -7.83; Al -1.81 -3.24 -9.90; Si 4.72 -1.25 9.42; O -5.69 0.32 8.98; Al 1.22 -3.29 -10.04; Al 7.17 -1.13 -7.88; Ir 2.71 3.08 -9.95; Ir -3.30 3.09 -9.94; Al 4.19 0.96 -10.06; O 0.74 -1.14 10.86; O 3.48 -1.75 10.28; Si -5.22 -1.06 9.65; Al -4.79 0.99 -9.91; Al 7.19 3.09 -7.88; O -3.86 -0.91 10.53; O -1.45 3.06 10.76; Al 4.22 -3.26 -9.99; O 7.20 1.88 8.62; Al -4.78 -3.27 -9.94; Ir 5.68 -1.14 -9.95; O 3.19 3.08 10.70; Al 0.27 2.32 11.47; O -3.81 2.67 10.79; Ir -6.29 -1.14 -9.93; Ir 5.68 3.08 -9.98; O 6.96 -3.97 8.78; Al -2.61 -1.90 11.51; Ir -0.24 1.18 -11.92; O 5.98 -1.07 10.46; Ir -6.29 3.10 -9.92; Al 1.22 -1.25 -12.10; Ir 2.54 1.18 -11.93; Ir -0.44 -3.09 -11.92; Al 7.20 0.96 -9.96; Si 7.16 3.14 9.62; Ir -3.36 1.10 -11.91; O 5.98 2.89 10.70; O -6.33 -1.52 10.79; Ir -3.26 -3.01 -11.89; Al 3.58 -2.00 12.02; Al -1.89 3.09 -12.17; Al 7.19 -3.25 -9.96; Ir 2.80 -3.18 -11.99; O -6.42 3.23 10.49; Al 3.67 2.05 12.09; Al -4.82 -1.10 -12.05; Al -5.40 2.29 11.67; Ir 5.79 1.04 -11.98; Ir -6.20 1.22 -11.92; Ir 5.81 -3.01 -11.94; Al 6.87 -2.01 11.68; Ir -6.26 -3.14 -11.91; Al 7.14 3.14 -12.14"}, "notes_on_the_results": {"doubts": ["In r²SCAN, at the interface, the cell without the guest is magnetic, which may be an artefact."]}, "run_times": ["relaxations with the learned potential PET-MAD, which propose the guest's sites, 4 runs (128 to 228 atoms): 103 to 1,949 s each on 16 vCPUs (AMD EPYC, Intel Xeon).", "r²SCAN relaxation, 6 runs (128 to 129 atoms): 126 to 530 s each on 8 vCPUs (AMD EPYC).", "r²SCAN single point, with a search for lower electronic states, in the DFT code (128 atoms): 34 s on one H200.", "r²SCAN single point, with a search for lower electronic states, in the DFT code, 2 runs (128 to 129 atoms): 288 to 322 s each on 16 vCPUs (AMD EPYC).", "PBEsol stresses of the perfect crystal, for its lattice, in the DFT code (2 atoms): 8 s on 16 vCPUs (AMD EPYC).", "PBEsol single point, with a search for lower electronic states, in the DFT code, 2 runs (128 to 129 atoms): 143 to 149 s each on 16 vCPUs (AMD EPYC).", "RPBE stresses of the perfect crystal, for its lattice, in the DFT code (2 atoms): 8 s on 16 vCPUs (AMD EPYC).", "RPBE single point, with a search for lower electronic states, in the DFT code (129 atoms): 92 s on 16 vCPUs (AMD EPYC).", "RPBE single point, with a search for lower electronic states, in the DFT code (128 atoms): 27 s on one H200.", "r²SCAN relaxation, 9 runs (228 to 433 atoms): 22 to 57 s each on one H100.", "r²SCAN relaxation, 9 runs (228 to 229 atoms): 279 to 802 s each on 16 vCPUs (AMD EPYC, Intel Xeon).", "r²SCAN single point, with a search for lower electronic states, in the DFT code, 7 runs (129 to 433 atoms): 49 to 286 s each on one H100.", "r²SCAN single point, with a search for lower electronic states, in the DFT code, 6 runs (229 atoms): 604 to 1,633 s each on 32 vCPUs (AMD EPYC, Intel Xeon).", "PBEsol single point, with a search for lower electronic states, in the DFT code, 5 runs (228 to 229 atoms): 31 to 47 s each on one H100.", "RPBE single point, with a search for lower electronic states, in the DFT code, 5 runs (228 to 229 atoms): 38 to 67 s each on one H100."]}